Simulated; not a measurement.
{"formula": "C26H10F8", "space_group": "P-1", "property": "Bader charges", "method": {"name": "r²SCAN+rVV10, with Bader's analysis of the density", "program": "our DFT code", "known_error": "In our tests on over 100 crystals, our DFT code's and VASP's mean charges of an element differed by 0.01 e in the median, and by about 0.3 e at most, in perchlorates, where our DFT code's match a calculation with all the electrons."}, "notes": ["Sites are numbered by element in the order of the structure's list, and are given only where an element's atoms differ by 0.05 e or more.", "A Bader charge is not an oxidation state: in a salt it's usually smaller, and in an alloy it also counts how the atoms share the space.", "Our own script averages the atoms' charges, and gives any maximum of the density on a bond between two like atoms of a non-metal or metalloid to those atoms.", "The remaining notes are on the crystal's structure and ground state.", "In a crystal of molecules, the gap in r²SCAN+rVV10 was typically 35 to 45% narrower than by G₀W₀ in our tests."], "structure": {"cell": {"a": 6.583, "b": 8.88, "c": 9.266, "alpha": 107.41, "beta": 104.52, "gamma": 108.72}, "sites": [["C", "2i", 0.0089, 0.06, 0.4617], ["C", "2i", 0.0715, 0.0072, 0.7105], ["C", "2i", 0.1066, 0.2397, 0.5627], ["C", "2i", 0.1674, 0.1831, 0.8045], ["C", "2i", 0.1853, 0.2997, 0.7296], ["C", "2i", 0.2758, 0.6954, 0.1603], ["C", "2i", 0.2785, 0.7964, 0.0708], ["C", "2i", 0.3629, 0.7738, 0.3317], ["C", "2i", 0.3622, 0.6744, 0.4277], ["C", "2i", 0.3689, 0.977, 0.1496], ["C", "2i", 0.4472, 0.7533, 0.5941], ["C", "2i", 0.4556, 0.9589, 0.4134], ["C", "2i", 0.4588, 0.0612, 0.3208], ["H", "2i", 0.2071, 0.5544, 0.0981], ["H", "2i", 0.2096, 0.7338, 0.9382], ["H", "2i", 0.2912, 0.5333, 0.3646], ["H", "2i", 0.3696, 0.0547, 0.079], ["H", "2i", 0.4444, 0.6761, 0.6655], ["F", "2i", 0.0547, 0.9001, 0.7864], ["F", "2i", 0.1266, 0.3571, 0.4986], ["F", "2i", 0.2442, 0.2459, 0.9671], ["F", "2i", 0.2808, 0.4703, 0.8233]], "relaxed_in": "r²SCAN+rVV10", "starting_structure": "a measured one from the Crystallography Open Database"}, "values": {"mean_charges_e": {"C": 0.18, "H": 0.06, "F": -0.67}, "charges_of_unlike_sites_e": {"C1": 0.08, "C2": 0.63, "C3": 0.63, "C4": 0.65, "C5": 0.63, "C6": -0.05, "C7": -0.03, "C8": -0.02, "C9": -0.04, "C10": -0.04, "C11": -0.03, "C12": -0.03, "C13": -0.02}, "mean_basin_volumes_Å3": {"C": 9.3, "H": 7.0, "F": 15.6}}, "ground_state": {"method": "r²SCAN+rVV10", "program": "our DFT code", "energy_above_hull_meV_per_atom": 293, "magnetic_order": "none"}, "notes_on_the_results": {"notes": ["The basins leave out 3% of the cell, where the density is under 0.001 electrons per bohr³.", "The remaining notes are on the crystal's structure and ground state.", "Its volume ends 5% smaller than in the measured structure from which it began. The calculation leaves out thermal and zero-point expansion."]}, "run_times": {"this_property": ["Our DFT code, r²SCAN+rVV10 single point with Bader charges (44 atoms, 96 k-points): 35 s on 16 vCPUs (Intel Xeon)."]}}